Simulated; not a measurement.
{"formula": "C10H12N2O", "space_group": "P-1", "property": "effective masses", "method": {"name": "r²SCAN+rVV10 without spin–orbit coupling or phonons, as the bare bands' conductivity masses, averaged over each edge's carriers at 300 K", "program": "The DFT code and BoltzTraP2 26.3.1"}, "notes": ["A carrier's mass is the harmonic mean over directions.", "The distance to the next band is the least at one k-point, among the states within 0.1 eV of the edge.", "A density-of-states mass gives the effective density of states at 300 K, and can lie under the conductivity mass where a band isn't parabolic.", "Coordinates of k are in the reciprocal axes of the conventional cell.", "The remaining notes are on the crystal's structure and ground state.", "In a crystal of molecules, the gap in r²SCAN+rVV10 was typically 35 to 45% narrower than by G₀W₀ in our tests."], "values": {"electron_mass_mₑ": 3.8, "electron_masses_by_direction_mₑ": {"at 3° from the normal to the bc plane": 1.8, "at 5° from [011]": 5.5, "at 20° from b": 33}, "electron_density_of_states_mass_mₑ": 4.0, "effective_density_of_conduction_states_at_300_K_per_cm3": 2e+20, "conduction_bottom_at": "Γ", "distance_to_the_next_conduction_band_eV": 0.05, "hole_mass_mₑ": 11, "hole_masses_by_direction_mₑ": {"at 18° from the normal to the bc plane": 5.9, "at 24° from the normal to the ac plane": 16, "at 16° from c": 25}, "hole_density_of_states_mass_mₑ": 8.0, "effective_density_of_valence_states_at_300_K_per_cm3": 5.6e+20, "valence_top_at": "zone-boundary point k = (0.5, 0, −0.5)", "distance_to_the_next_valence_band_eV": 0.02}, "structure": {"cell": {"a": 5.235, "b": 8.08, "c": 10.916, "alpha": 106.7, "beta": 95.05, "gamma": 89.82}, "sites": [["C", "2i", 0.0504, 0.1249, 0.2097], ["C", "2i", 0.0628, 0.198, 0.3424], ["C", "2i", 0.1201, 0.8481, 0.5875], ["C", "2i", 0.1407, 0.9955, 0.8527], ["C", "2i", 0.2257, 0.5406, 0.8644], ["C", "2i", 0.3141, 0.967, 0.6504], ["C", "2i", 0.3256, 0.0434, 0.7834], ["C", "2i", 0.368, 0.4401, 0.6421], ["C", "2i", 0.4228, 0.5598, 0.7772], ["C", "2i", 0.4705, 0.8311, 0.1548], ["H", "2i", 0.1112, 0.7915, 0.4842], ["H", "2i", 0.192, 0.1627, 0.1555], ["H", "2i", 0.1317, 0.6178, 0.0516], ["H", "2i", 0.1517, 0.0536, 0.9555], ["H", "2i", 0.2148, 0.2908, 0.3903], ["H", "2i", 0.1949, 0.478, 0.5946], ["H", "2i", 0.3281, 0.8057, 0.2152], ["H", "2i", 0.338, 0.3069, 0.6428], ["H", "2i", 0.388, 0.4628, 0.18], ["H", "2i", 0.4602, 0.0019, 0.5971], ["H", "2i", 0.4285, 0.6953, 0.7774], ["H", "2i", 0.4718, 0.5556, 0.4145], ["O", "2i", 0.0407, 0.4379, 0.8281], ["N", "2i", 0.2556, 0.6396, 0.9886], ["N", "2i", 0.457, 0.7524, 0.0338]], "relaxed_in": "r²SCAN+rVV10", "starting_structure": "a measured one from the Crystallography Open Database"}, "ground_state": {"method": "r²SCAN+rVV10", "program": "dft", "energy_above_hull_meV_per_atom": 183, "magnetic_order": "none"}, "notes_on_the_results": {"notes": ["The remaining notes are on the crystal's structure and ground state.", "Its volume ends 11% smaller and its cell's b ends 9% shorter than in the measured structure from which it began. The calculation leaves out thermal and zero-point expansion."], "on_the_method": {"known_error": "We have no test on crystals of molecules or on bands as narrow as its electrons' and holes', whose masses depend strongly on the functional, and whose real carriers often hop as small polarons."}}, "run_times": {"this_property": ["r²SCAN+rVV10 single point with band energies, 5 runs (50 atoms, 24 k-points): from 16 s (bands at 159 k-points) to 39 s (bands at 320 k-points) on 16 vCPUs (Intel Xeon), summing to 2.5 min.", "BoltzTraP2, band interpolation and Boltzmann transport (50 atoms, 4 bands, 485 irreducible k-points): 6 s on 4 vCPUs (Intel Xeon).", "Together these used 41 vCPU-minutes."]}}